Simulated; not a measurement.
{"material": "amorphous Zr₇₀Si₁₆Ta₁₄", "nominal_atomic_percent": {"Si": 16.0, "Ta": 14.0, "Zr": 70.0}, "how_its_cells_were_made": "The learned potential PET-MAD-S 1.6 cooled 6 melts of about 100 atoms (starting temperature 2600 to 3000 K) at 28 to 33 K/ps, with its pressure corrected to DFT's, to 45% of their starting temperature, and then to 300 K in a few ps. VASP, in r²SCAN at one k-point, without spin, then relaxed each glass's atoms and volume at 0 K. So fast a quench leaves more disorder than a real glass has, and the composition may really crystallise or unmix.", "cell": "Number 4 of 6. One cell's values scatter about the glass's.", "atoms_in_the_cell": {"Si": 16, "Ta": 14, "Zr": 70}, "structure": {"method": "A learned potential's quench, relaxed in r²SCAN by VASP.", "cubic_cell_side_angstrom": 12.81, "positions_angstrom": {"Si": [[8.4, 9.81, 7.66], [8.86, 6.51, 0.59], [6.47, 11.82, 5.09], [8.91, 3.59, 2.46], [10.9, 1.28, 5.98], [2.69, 6.43, 6.31], [2.55, 5.69, 1.22], [0.77, 11.74, 4.14], [0.29, 11.77, 9.54], [6.59, 4.25, 7.37], [9.87, 9.74, 2.65], [4.08, 8.98, 9.26], [6.03, 2.86, 3.95], [4.26, 0.19, 8.0], [0.12, 1.22, 0.74], [9.81, 3.58, 9.98]], "Ta": [[6.27, 11.35, 0.78], [7.17, 7.06, 6.65], [4.2, 1.71, 10.45], [11.95, 3.77, 6.52], [2.34, 9.91, 3.14], [10.39, 5.9, 11.33], [11.67, 0.04, 11.58], [2.48, 10.87, 8.27], [4.31, 2.89, 7.98], [12.43, 7.7, 10.7], [6.42, 7.23, 4.02], [4.26, 1.0, 0.32], [11.7, 10.15, 11.39], [12.8, 9.34, 8.47]], "Zr": [[1.96, 7.32, 8.76], [4.66, 7.5, 1.39], [7.95, 4.52, 5.01], [10.46, 11.29, 9.03], [9.55, 6.86, 3.33], [10.81, 9.45, 6.23], [11.14, 8.13, 0.76], [12.58, 11.8, 6.81], [8.63, 1.53, 4.24], [5.1, 0.37, 3.12], [1.57, 4.22, 4.57], [2.21, 0.82, 2.51], [0.92, 1.36, 5.92], [12.69, 11.32, 1.4], [9.31, 1.1, 10.8], [6.95, 2.02, 1.48], [12.24, 1.36, 3.43], [6.7, 0.67, 11.71], [0.61, 3.71, 1.82], [5.24, 9.94, 3.46], [10.92, 4.82, 1.18], [1.6, 9.26, 5.89], [12.38, 9.19, 3.6], [8.05, 9.45, 4.92], [6.77, 5.25, 2.11], [10.92, 4.02, 4.12], [6.77, 3.36, 9.94], [1.82, 12.75, 11.78], [7.57, 8.7, 1.64], [4.84, 5.0, 5.39], [3.97, 3.57, 2.43], [2.68, 4.27, 10.07], [4.52, 8.37, 6.35], [1.93, 9.7, 10.92], [10.22, 1.44, 1.24], [8.38, 5.65, 8.95], [3.64, 2.16, 5.29], [0.55, 5.66, 12.14], [3.49, 6.91, 11.41], [2.29, 3.0, 12.63], [8.52, 3.85, 12.48], [1.7, 4.16, 7.5], [9.1, 2.86, 7.39], [5.57, 9.19, 11.87], [8.98, 8.51, 11.48], [1.86, 1.17, 8.84], [6.66, 6.39, 11.73], [6.73, 8.24, 9.23], [6.31, 1.55, 6.3], [11.93, 3.0, 11.63], [3.39, 11.87, 5.48], [0.01, 6.4, 3.04], [11.86, 5.15, 8.98], [11.64, 1.57, 8.7], [9.39, 11.3, 0.08], [4.52, 11.6, 10.51], [7.96, 11.86, 2.8], [3.49, 10.93, 0.83], [10.69, 11.84, 4.17], [5.09, 4.09, 12.47], [5.84, 10.78, 7.54], [9.97, 6.27, 6.28], [4.79, 5.95, 8.56], [1.43, 8.37, 0.87], [7.74, 10.88, 10.21], [10.15, 8.01, 8.76], [2.96, 7.05, 3.69], [8.82, 12.33, 6.66], [6.84, 0.54, 8.92], [12.77, 6.72, 6.32]]}}, "density": {"method": "The volume that VASP's r²SCAN gave after the learned potential's quench.", "known_error": "Against 31 measured amorphous metals it was 3% high on average, and its root-mean-square error in a change was 9%.", "g_per_cm3": 7.4}, "resistivity": {"method": "Calculated by the Kubo–Greenwood formula, in r²SCAN without spin, by our plane-wave PAW DFT code, at 500 eV on a shifted 3×3×3 mesh. The formula's delta function is broadened to a half-width of 0.1 eV at 1/e of its height. The conductivity is averaged over the axes. The structure is VASP's relaxed one, with no thermal motion, so the temperature enters only by the Fermi function. Spin–orbit coupling, localisation beyond the cell, and a real sample's impurities, voids and surfaces are left out.", "known_error": "It narrowly missed our bar on 93 measured amorphous metals with under 40% of Mn, Fe and Co. It was about 10% low on average, and the root-mean-square error of the logarithm was 26% (32% among films), against 53% for one constant. By a split made afterwards, the 71 that are based on transition metals give 21% against 28%, with 83% of clearly different pairs in the right order, where our bar is 85%. All ten that measure over 300 µΩ cm came out at 0.4 to 0.7 of that. Only one of the 93 held nitrogen, and none was a boride or phosphide of an early transition metal.", "at_300_k_microohm_cm": 170.0, "at_other_broadenings_microohm_cm": {"0.05 eV": 174.0, "0.2 eV": 168.0, "0.4 eV": 163.0}, "notes_on_the_results": {"cautions": ["Among the checked alloys that were calculated at 100 to 200 µΩ cm, one constant did as well as this method (22%), so a small difference from another such alloy may not be real."]}}, "density_of_states": {"method": "Our sums over the same levels, in r²SCAN without spin, by our plane-wave PAW DFT code, each broadened by exp(−x²/s²) with s = 0.15 eV, and counting both spins.", "known_error": "It wasn't checked against measurements. A measured Sommerfeld coefficient is larger than the bare one, by the electrons' coupling to vibrations and spins.", "at_the_fermi_level_per_ev_and_atom": 0.92}, "run_times": ["r²SCAN ground state and Kubo–Greenwood sums in our DFT code (100 atoms): 329 s on 16 vCPUs (AMD EPYC)."]}